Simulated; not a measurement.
{"material": "Zr₂Si on 4H-SiC(0001)", "family": "contacts to silicon carbide", "design": {"semiconductor": "4H-SiC", "face": "(0001)", "contact": "Zr2Si"}, "name": "Zr₂Si on 4H-SiC(0001)", "semiconductor": "4H-SiC", "semiconductor_face": "(0001)", "contact": "Zr2Si", "contact_structure": "relaxed from COD 2310931", "contact_space_group": "I4/mcm", "spin": "none, so any magnetic order is left out", "terminating_element": null, "segregated_element": null, "method": "Periodic cells of alternating semiconductor and contact, each with two interfaces and its own orientation of the contact, which takes the strain. The learned potential PET-MAD chose each cell's endings and arrangement. Our DFT code then relaxed all but the semiconductor's middle in r²SCAN (PAW, 480 eV). A barrier joins r²SCAN's Fermi level to the bulk's HSE06 band edges through the electrostatic potential in that middle, with spin–orbit coupling in the valence edge. It is the named face's, and the interface energy is the mean of that face's and the opposite one's. The interface energy is against the bulk semiconductor and the strained contact, whose strain energy is the learned potential's, at the chemical potentials given, which are in the middle of any range that is left free, and against the pure element for any added atoms. That with no reservoir has each cell at the potentials that favour it least, of those that the two crystals allow. A relaxation has settled once its forces are under 0.12 eV/Å and the next step promises under 0.03 eV, or once they are under 0.35 eV/Å and two steps have gained under 0.03 eV.", "check_against_measurements": {"summary": "This method failed its comparison with measurements on such contacts. Against 8 published barriers of cleanly laid or reacted contacts on bare 6H-SiC, it was 0.39 eV off (root mean square), and 0.18 eV too high on average. Seven more, on oxygen-covered 3C-SiC, were 0.71 eV too low. Over all 15, the difference between two contacts was 0.51 eV off, which is worse than the 0.41 eV of predicting none, and had the right sign in only 12 of 23 pairs that differ by 0.2 eV or more. Most compounds, and interface energies, are unchecked. The calculated gaps are 0.11 to 0.14 eV under the measured ones in Hara's thesis (Kyoto University). So these values are this method's, and aren't known to be a real contact's.", "properties": {}}, "notes": ["with one cell, the barrier is that of the arrangement found, and another search could give a different one", "on this polar face the barrier is rough, as the potential's slope in the semiconductor's middle is followed in a straight line to the face", "every interface is clean and at 0 K; the search lets the outer 3 to 4 Å of each crystal mix, which for a reactive metal can take up most or all of the contact, as that may be only 11 Å thick", "the search is short and can miss the lowest arrangement, and the barriers have no image lowering or band bending", "the k-mesh is shifted to leave out the zone's centre, so states at a band's very edge aren't sampled; a negative barrier means that the Fermi level lies in the band, and its size is rough", "VASP supplied the band edges' small steps from the k-mesh to the true extrema, and the spin–orbit shift", "the search could add or remove outer atoms, so the element that meets the contact needn't be the one that usually ends this face"], "electron_barrier_eV": 1.45, "hole_barrier_eV": 1.68, "hse06_band_gap_eV": 3.14, "interface_energy_J_per_m2": 1.5, "interface_energy_with_no_reservoir_J_per_m2": 1.62, "values_are": "means over the cells", "cells_without_a_result": 0, "barrier_standard_error_eV": 0.27, "barrier_standard_error_is": "from the 0.27 eV by which such a contact's cells usually scatter", "chemical_potentials_against_the_elements_eV": {"Si": -0.36, "C": -0.36, "Zr": -1.08}, "cells": [{"contact_face": "(110)", "contact_strains_percent": [0.6, -1.6], "area_angstrom2": 24.6, "formula": "C24Si30Zr14", "electron_barrier_eV": 1.45, "hole_barrier_eV": 1.68, "interface_energy_J_per_m2": 1.5, "rough_electron_barrier_at_the_opposite_face_eV": 1.17, "k_mesh": [6, 6, 1], "largest_force_eV_per_angstrom": 0.059, "relaxation_settled": true, "thickest_mixed_layer_angstrom": 0.0, "contact_atoms": 20, "contact_atoms_over_3.6_angstrom_from_the_semiconductors": 14, "structure_from_the_learned_potential": {"lattice_angstrom": [[0.0, 5.327, 0.0], [-4.614, -2.664, 0.0], [2.311, -0.445, 35.869]], "species": ["Zr", "Si", "Si", "Zr", "Zr", "Zr", "C", "C", "C", "Si", "Si", "Si", "C", "C", "C", "Si", "Si", "Si", "C", "C", "C", "Si", "Si", "Si", "C", "C", "C", "Si", "Si", "Si", "C", "C", "C", "Si", "Si", "Si", "C", "C", "C", "Si", "Si", "Si", "C", "C", "C", "Si", "Si", "Si", "C", "C", "C", "Si", "Si", "Si", "Zr", "Zr", "Zr", "Si", "Si", "Zr", "Zr", "Zr", "Zr", "Si", "Si", "Zr", "Zr", "Zr"], "cartesian_positions_angstrom": [[-3.844, -0.443, -15.112], [-3.85, 2.222, -14.295], [-1.54, 3.548, -14.296], [-1.546, 0.885, -13.248], [-4.603, 0.873, -12.046], [-3.08, -1.761, -12.045], [-4.593, 2.646, -10.402], [-1.543, 2.689, -10.402], [-3.095, -0.011, -10.393], [-3.035, 1.753, -9.754], [-0.045, 1.749, -9.756], [-1.536, -0.842, -9.756], [-0.006, 1.771, -7.873], [-3.072, 1.772, -7.871], [-1.538, 4.442, -7.871], [-4.614, 0.886, -7.245], [-3.076, 3.55, -7.245], [-1.539, 0.885, -7.228], [-1.538, 0.887, -5.346], [-3.076, -1.776, -5.354], [-4.614, 0.887, -5.354], [-4.613, -0.888, -4.722], [-1.538, 4.438, -4.722], [-3.077, 1.776, -4.722], [-4.614, -0.888, -2.836], [-1.538, 4.44, -2.836], [-3.076, 1.776, -2.836], [-3.076, 0.0, -2.205], [0.0, 0.0, -2.205], [-1.538, 2.664, -2.205], [-3.076, 0.0, -0.312], [0.0, 0.0, -0.312], [-1.538, 2.664, -0.312], [-4.614, -0.888, 0.312], [-1.538, 4.44, 0.312], [-3.076, 1.776, 0.312], [-4.614, -0.888, 2.199], [-1.538, 4.44, 2.199], [-3.076, 1.776, 2.199], [-1.538, 0.888, 2.83], [-3.076, -1.776, 2.83], [-4.614, 0.888, 2.83], [-1.537, 0.899, 4.733], [-3.084, -1.78, 4.732], [-4.604, 0.884, 4.732], [-4.612, -0.886, 5.369], [-1.538, 4.44, 5.3], [-3.074, 1.777, 5.369], [-1.542, 4.439, 7.149], [-4.612, -0.885, 7.286], [-3.074, 1.777, 7.287], [-0.055, 5.295, 7.837], [-1.534, 2.726, 7.856], [-3.021, -0.027, 7.858], [-4.602, -0.919, 9.895], [-3.094, 1.802, 9.896], [-1.533, 4.44, 10.976], [-3.842, 0.441, 12.162], [-1.536, 1.777, 12.163], [-3.845, 3.104, 12.98], [-2.27, 0.382, 14.502], [-0.804, 3.17, 14.504], [-3.842, 3.107, 15.979], [-3.84, 0.443, 16.864], [-1.535, 1.774, 16.865], [-1.534, 4.438, 17.743], [-4.573, -0.952, 19.222], [-3.109, 1.841, 19.223]]}, "structure_relaxed_in_r2scan": {"lattice_angstrom": [[0.0, 5.327, 0.0], [-4.614, -2.664, 0.0], [2.33, -0.434, 35.827]], "species": ["Zr", "Si", "Si", "Zr", "Zr", "Zr", "C", "C", "C", "Si", "Si", "Si", "C", "C", "C", "Si", "Si", "Si", "C", "C", "C", "Si", "Si", "Si", "C", "C", "C", "Si", "Si", "Si", "C", "C", "C", "Si", "Si", "Si", "C", "C", "C", "Si", "Si", "Si", "C", "C", "C", "Si", "Si", "Si", "C", "C", "C", "Si", "Si", "Si", "Zr", "Zr", "Zr", "Si", "Si", "Zr", "Zr", "Zr", "Zr", "Si", "Si", "Zr", "Zr", "Zr"], "cartesian_positions_angstrom": [[-3.871, -0.455, -15.124], [-3.878, 2.206, -14.307], [-1.571, 3.536, -14.313], [-1.584, 0.866, -13.403], [-4.647, 0.842, -12.062], [-3.122, -1.767, -12.06], [-4.586, 2.642, -10.387], [-1.544, 2.697, -10.388], [-3.09, -0.007, -10.415], [-3.04, 1.757, -9.762], [-0.045, 1.75, -9.767], [-1.536, -0.845, -9.762], [0.003, 1.777, -7.875], [-3.063, 1.773, -7.87], [-1.533, 4.451, -7.87], [-4.609, 0.892, -7.248], [-3.069, 3.552, -7.248], [-1.532, 0.891, -7.231], [-1.534, 0.89, -5.343], [-3.074, -1.775, -5.352], [-4.612, 0.889, -5.352], [-4.61, -0.886, -4.722], [-1.536, 4.44, -4.723], [-3.075, 1.777, -4.723], [-4.614, -0.888, -2.836], [-1.538, 4.44, -2.836], [-3.076, 1.776, -2.836], [-3.076, 0.0, -2.205], [0.0, 0.0, -2.205], [-1.538, 2.664, -2.205], [-3.076, 0.0, -0.312], [0.0, 0.0, -0.312], [-1.538, 2.664, -0.312], [-4.614, -0.888, 0.312], [-1.538, 4.44, 0.312], [-3.076, 1.776, 0.312], [-4.614, -0.888, 2.199], [-1.538, 4.44, 2.199], [-3.076, 1.776, 2.199], [-1.538, 0.888, 2.83], [-3.076, -1.776, 2.83], [-4.614, 0.888, 2.83], [-1.536, 0.898, 4.726], [-3.083, -1.78, 4.725], [-4.604, 0.885, 4.726], [-4.611, -0.886, 5.37], [-1.538, 4.44, 5.303], [-3.073, 1.777, 5.37], [-1.539, 4.439, 7.143], [-4.609, -0.886, 7.28], [-3.072, 1.779, 7.28], [-0.067, 5.289, 7.851], [-1.531, 2.74, 7.874], [-3.007, -0.032, 7.873], [-4.586, -0.921, 9.884], [-3.089, 1.814, 9.884], [-1.542, 4.436, 11.023], [-3.85, 0.441, 12.164], [-1.541, 1.772, 12.161], [-3.854, 3.101, 12.985], [-2.271, 0.372, 14.496], [-0.818, 3.17, 14.498], [-3.855, 3.1, 15.949], [-3.851, 0.437, 16.84], [-1.546, 1.77, 16.844], [-1.546, 4.432, 17.709], [-4.58, -0.971, 19.188], [-3.131, 1.845, 19.186]]}}], "notes_on_the_results": {"notes": ["the search could add or remove atoms at the chemical potentials given, as if from a reservoir, and the interface energy includes what that gained; had the two crystals been their only source, with pure elements left over, the same cells would give 1.62 J/m², or less if those elements reacted in turn"]}, "run_times": ["structure search with the learned potential PET-MAD, 3 runs (68 to 165 atoms): 301 to 950 s each on 16 vCPUs (AMD EPYC, Intel Xeon).", "r²SCAN relaxation in our DFT code (68 atoms): 76 s on 16 vCPUs (AMD EPYC).", "r²SCAN single point in our DFT code (68 atoms): 98 s on 16 vCPUs (AMD EPYC)."]}